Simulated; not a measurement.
{"formula": "FeNi3Pd", "space_group": "P-1", "property": "magnetic ground state among collinear orders", "method": {"name": "r²SCAN", "program": "dft", "known_error": "On metals of V to Ni other than oxides and halides in our tests, it told rightly whether a magnet has a net moment or is an antiferromagnet in 82 of 96, made strong magnets' net moments 14% too large on average, and gave moments to 13 of 22 that have no magnetic order. Its competing phases and elements may have used any of our builds. Put on one zero, their energies agreed within 0.13 meV per atom in nine of ten, but about one magnetic run in fifty ended in another state."}, "notes": ["The moments are spins alone, and a site's is that within a sphere whose radius is about 0.4 of its atom's shortest bond.", "A label such as Ni1 counts that element's sites, in the structure's order.", "Moments that are too large can reverse the polarisation's sign, as they do in iron.", "r²SCAN puts the magnetic metals Cr, Fe and Co too low in energy beside many of their compounds, so one that has been made can seem unstable, most of all where that element is among its competing phases.", "In our tests r²SCAN made most magnetic metals' net moments too large, a few by over half. A weak moment can be several times too large, and even a large one may not be real."], "caution": "Some of these results are doubtful; see the notes after them.", "values": {"magnetic_order": "ferromagnetic", "kind_of_order_is_decided_in_this_method": true, "net_moment_μB_per_formula_unit": 5.58, "magnetisation_T": 1.1, "site_moments_μB": {"Fe": 3.18, "Ni1": 0.81, "Ni2": 0.83, "Ni3": 0.83, "Pd1": 0.31, "Pd2": 0.24}, "spin_polarisation_at_fermi_level_percent": -59, "list_of_orders": [{"order": "parallel spins", "energy_meV_per_magnetic_atom": 0}, {"order": "spins opposed in none of the Fe–Fe pairs at 2.62 Å, none at 3.48 Å, none at 3.55 Å and all at 5.21 Å", "energy_meV_per_magnetic_atom": 42}, {"order": "spins opposed in all of the Fe–Fe pairs at 2.62 Å, none at 3.48 Å, none at 3.55 Å and all at 5.21 Å", "energy_meV_per_magnetic_atom": 77}, {"order": "spins opposed in none of the Fe–Fe pairs at 2.62 Å, all at 3.48 Å, none at 3.55 Å and all at 5.21 Å", "energy_meV_per_magnetic_atom": 77}]}, "structure": {"cell": {"a": 4.411, "b": 5.165, "c": 5.653, "alpha": 76.83, "beta": 75.74, "gamma": 73.37}, "sites": [["Fe", "2i", 0.2189, 0.2931, 0.587], ["Ni", "2i", 0.199, 0.7982, 0.5913], ["Ni", "2i", 0.4038, 0.5944, 0.2103], ["Ni", "2i", 0.4064, 0.0942, 0.2101], ["Pd", "1a", 0, 0, 0], ["Pd", "1c", 0, 0.5, 0]], "relaxed_in": "r²SCAN", "starting_structure": "a calculated one from the Alexandria database"}, "ground_state": {"method": "r²SCAN", "program": "dft", "energy_above_hull_meV_per_atom": 73}, "notes_on_the_results": {"notes": ["By their coarse meshes of k-points, the list's energies can be several meV off.", "The polarisation is averaged over about 0.1 eV, and is negative since it favours the minority spin.", "This is the lowest state found from 19 collinear starts. The list's distances and energies, per Fe or Ni atom, are from rougher runs with fewer k-points, on the structure relaxed from parallel spins. With the two compared states relaxed and with the full k-points, the best other state lies 40 meV per Fe or Ni atom higher. The list leaves out further states, from +84 up."]}}